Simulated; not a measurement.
{"material": "amorphous SiO₂/largely crystalline HfO₂ with an oxide layer of 75% Ti and 25% Pr", "family": "dipole layers between amorphous silica and largely crystalline hafnia", "design": {"dopant": "Ti", "codopant": "Pr", "share": 25}, "added_cations_1e14_per_cm2": {"Pr": 1.81, "Ti": 5.44}, "method": "Learned potentials made this structure. NEP89 quenched the two films, and PET-MAD relaxed them, and then, with every mass set to 25 u, melted the middle of the stack at 5000 K, held it at 3200 K for 4.5 ps, cooled it to 1400 K in 9 ps and then to 100 K, and relaxed it. r²SCAN in our DFT code at 500 eV (PAW, Γ point, dipole correction) then relaxed it for up to 12 steps, towards 0.12 eV/Å. Atoms tagged 0 stayed where the potentials put them, and those tagged 2 moved as one body. The undoped stacks' and crystalline oxides' values were calculated beforehand in our DFT code, with the same PAW files. A threshold shift is the vacuum step of a blank, which is the same stack with a layer of HfO₂, less this stack's. The learned potential is poor for open 4f shells, so it melted La in place of Pr, and only the DFT relaxation tells the two apart. There Pr is trivalent, with its 4f electrons held in the core, so their levels are left out of the gap.", "check_against_measurements": "This method missed its check: for six elements, differences between mean shifts were 0.32 V off, where 0.25 was allowed and predicting no change gives 0.44. That supports a large change's direction, and not its size. The other quantities are unchecked. No measured shift was compared for Pr. Measured with Ti alone, in other stacks: about +0.25 V for 1 nm of its oxide (Maeng et al., Applied Physics Letters 96, 082905, 2010).", "limits": "There is no silicon channel, gate metal or fixed charge, and the layer was put at the interface by hand. The potentials have no explicit long-range electrostatics. PET-MAD's energies favour large dipoles more than r²SCAN's do, so it probably exaggerates differences between layers. The slab's free faces can set its gap. The melt's height is fixed by an assumed volume for each oxide, which the added thickness mostly repeats.", "note": "This is one small glass. Its step scatters from glass to glass by 0.6 to 1.2 V, depending on the layer, so only the mean of many is a prediction. A state's shares are as our DFT code divides it among the atoms, and another division would give other shares.", "caution": "Some of these results are doubtful; see the notes after them.", "zero_of_the_shifts": "The blank only adds HfO₂ to HfO₂, which should shift nothing, yet its vacuum step lies 0.26 ± 0.05 V from that of the stack with no layer, for an unknown cause. So the zero of these shifts is unsure by about that much, and those from the blank were mostly more negative than the measured ones. This layer's mean shift is negative from the blank and positive from the stack with no layer, so the calculation doesn't show which way it moves a threshold.", "threshold_shift_of_all_cells_V": {"mean": -0.144, "standard_error": 0.068, "cells": 127, "mean_from_the_stack_with_no_layer": 0.122}, "r2SCAN": {"vacuum_step_hafnia_less_silica_eV": -1.401, "slab_gap_eV": 3.165, "highest_filled_state_shares": {"O": 0.94, "Si": 0.0, "Hf": 0.05, "Pr": 0.0, "Ti": 0.0}, "lowest_empty_state_shares": {"O": 0.22, "Si": 0.01, "Hf": 0.01, "Pr": 0.01, "Ti": 0.75}, "threshold_shift_V": -0.376, "largest_force_left_eV_per_angstrom": 0.12, "dopants": {"Pr": {"effective_coordination_number": 4.56, "oxygen_bond_angstrom": 2.38, "share_of_its_oxygens_on_Si": 0.44, "share_of_its_oxygens_on_Hf": 0.44}, "Ti": {"effective_coordination_number": 4.18, "oxygen_bond_angstrom": 1.853, "share_of_its_oxygens_on_Si": 0.56, "share_of_its_oxygens_on_Hf": 0.44}}, "Si_O_Si_bridges": 38, "oxygens_on_one_Si": 20, "O_O_bonds": 0}, "structure_from_the_learned_potentials": {"cell_angstrom": [10.5, 10.5, 30.0], "elements": "O O Si O Si Si Si O O O O Si O O O O O O O Si O Si O Si O Si Si O O Si O Si O O O O O Si O O Si O Si Si O O Si O O O O Si Si O O O Si O Si O O O O O O O O Si O Si Si O O O O O Hf O O Hf Hf Hf O O Hf O O O O O Hf O O Hf Hf Hf Hf O O O O O Hf O Hf O O O Hf O O O O O O O Hf Hf Hf Hf Hf O Hf Hf O O O O O O Hf O O Hf O O O Hf O O Hf O O O Pr O Ti O O O Pr O O O Ti O Ti O Ti Ti O O O Ti O O O", "tags": "10101110010010010110101010010010010000111011101000000100111001110110001011212111111121122221121212111121122121122222111111212111111121111221111111111111111111111111111", "positions_angstrom": [[3.335, 1.232, 10.216], [4.858, 1.587, 7.911], [4.92, 6.781, 9.754], [4.294, 5.002, 6.99], [9.934, 7.71, 11.95], [9.73, 4.124, 14.876], [0.947, 9.04, 14.343], [9.667, 4.363, 6.394], [8.791, 8.791, 8.537], [2.851, 4.774, 20.161], [9.619, 6.216, 8.057], [8.195, 3.984, 7.015], [3.988, 3.71, 12.162], [8.882, 0.385, 5.443], [7.023, 5.058, 6.659], [9.903, 4.325, 10.748], [2.601, 3.229, 6.178], [2.128, 2.471, 18.811], [0.613, 8.293, 20.366], [2.325, 1.642, 6.279], [3.387, 6.159, 13.134], [7.65, 1.052, 6.289], [0.636, 0.707, 20.123], [9.894, 7.629, 8.794], [2.788, 1.407, 13.022], [5.708, 5.776, 7.246], [1.197, 8.036, 6.518], [9.838, 1.221, 12.47], [0.794, 8.129, 8.115], [0.125, 5.529, 6.964], [5.308, 1.416, 12.025], [8.999, 10.402, 8.543], [2.305, 1.253, 7.882], [4.67, 7.795, 15.3], [0.942, 1.291, 5.536], [7.701, 0.554, 7.841], [5.988, 5.991, 8.834], [3.509, 1.893, 8.789], [0.301, 8.811, 12.773], [5.958, 7.712, 10.579], [3.286, 5.114, 11.894], [0.524, 9.231, 5.665], [4.121, 2.24, 12.779], [1.296, 2.23, 20.162], [1.736, 4.842, 11.571], [8.339, 3.732, 8.612], [0.212, 4.827, 12.053], [3.242, 3.494, 8.798], [4.696, 9.592, 7.355], [5.389, 7.23, 6.585], [7.774, 2.646, 6.236], [4.857, 0.524, 6.654], [4.173, 8.086, 7.262], [8.358, 7.969, 12.077], [3.883, 7.493, 8.756], [3.593, 0.827, 5.67], [8.363, 4.027, 10.264], [0.345, 8.063, 15.451], [8.68, 1.138, 11.331], [1.544, 5.079, 7.624], [6.196, 0.616, 5.755], [7.5, 5.224, 11.013], [10.265, 6.284, 12.581], [10.284, 7.632, 10.37], [0.556, 6.672, 5.897], [9.353, 0.413, 10.035], [4.084, 5.786, 10.676], [10.387, 0.167, 6.023], [2.803, 8.039, 6.402], [2.924, 4.26, 7.393], [6.482, 0.791, 12.944], [10.269, 0.291, 7.633], [4.862, 2.731, 21.379], [8.47, 1.035, 21.759], [6.05, 4.472, 22.733], [6.265, 9.686, 16.603], [1.775, 6.218, 23.71], [5.028, 6.224, 21.073], [8.078, 1.012, 17.99], [1.743, 6.536, 19.645], [5.661, 6.239, 18.905], [4.685, 9.803, 18.903], [3.738, 3.831, 16.371], [8.464, 7.83, 21.736], [9.46, 0.97, 23.488], [7.468, 6.077, 20.065], [2.695, 9.678, 21.99], [6.048, 0.972, 22.741], [8.246, 2.719, 23.835], [3.105, 7.97, 23.672], [6.938, 6.224, 22.115], [5.27, 4.043, 18.871], [8.634, 7.543, 17.822], [1.775, 9.716, 23.714], [3.95, 8.027, 21.845], [6.938, 2.721, 22.116], [8.963, 4.502, 19.768], [8.244, 6.214, 23.831], [4.828, 2.407, 14.251], [9.85, 9.72, 18.542], [10.146, 5.368, 15.889], [5.82, 8.166, 18.898], [9.462, 4.47, 23.475], [10.187, 6.06, 19.805], [9.219, 7.978, 19.781], [3.101, 0.968, 23.661], [0.024, 2.712, 22.772], [2.539, 8.969, 14.071], [6.938, 9.722, 22.119], [8.429, 4.438, 21.758], [2.53, 6.428, 21.843], [8.244, 9.716, 23.841], [0.023, 6.217, 22.774], [0.022, 9.716, 22.783], [6.048, 7.972, 22.742], [0.735, 4.465, 24.548], [4.025, 4.529, 21.782], [3.96, 0.902, 21.777], [4.362, 5.723, 15.876], [8.145, 6.05, 16.495], [6.615, 2.679, 18.241], [5.589, 4.929, 14.484], [9.46, 7.97, 23.484], [8.267, 9.616, 17.029], [3.103, 4.472, 23.66], [2.436, 6.268, 15.572], [3.222, 0.379, 19.933], [5.134, 9.746, 21.081], [0.67, 0.129, 14.601], [7.598, 2.652, 20.066], [3.153, 4.077, 18.235], [6.221, 5.969, 16.938], [0.735, 0.97, 24.557], [9.042, 0.845, 19.754], [8.15, 4.377, 17.936], [5.909, 7.565, 13.193], [3.168, 8.187, 19.862], [1.774, 2.717, 23.708], [0.734, 7.964, 24.555], [7.773, 7.772, 15.429], [1.685, 9.598, 19.148], [1.455, 5.259, 17.977], [10.336, 2.997, 19.993], [2.23, 2.436, 21.573], [2.132, 10.414, 11.519], [7.523, 0.138, 11.885], [6.222, 8.613, 14.979], [6.356, 2.638, 16.262], [8.031, 2.559, 10.891], [8.683, 10.406, 15.299], [4.397, 0.947, 16.025], [3.612, 8.642, 11.719], [8.134, 4.529, 14.86], [10.459, 4.0, 13.428], [9.65, 1.106, 14.367], [5.816, 10.233, 14.017], [1.087, 6.615, 16.559], [3.174, 9.907, 17.594], [6.94, 6.908, 11.823], [3.892, 7.906, 13.262], [7.908, 9.691, 20.207], [5.314, 1.144, 18.277], [7.404, 1.939, 13.706], [6.468, 3.387, 14.652], [9.868, 2.6, 15.415], [3.885, 6.099, 17.954], [1.377, 7.797, 17.992]]}, "structure_after_r2SCAN": {"cell_angstrom": [10.5, 10.5, 30.0], "elements": "O O Si O Si Si Si O O O O Si O O O O O O O Si O Si O Si O Si Si O O Si O Si O O O O O Si O O Si O Si Si O O Si O O O O Si Si O O O Si O Si O O O O O O O O Si O Si Si O O O O O Hf O O Hf Hf Hf O O Hf O O O O O Hf O O Hf Hf Hf Hf O O O O O Hf O Hf O O O Hf O O O O O O O Hf Hf Hf Hf Hf O Hf Hf O O O O O O Hf O O Hf O O O Hf O O Hf O O O Pr O Ti O O O Pr O O O Ti O Ti O Ti Ti O O O Ti O O O", "tags": "10101110010010010110101010010010010000111011101000000100111001110110001011212111111121122221121212111121122121122222111111212111111121111221111111111111111111111111111", "positions_angstrom": [[3.345, 1.179, 10.188], [4.858, 1.587, 7.911], [4.896, 6.738, 9.766], [4.294, 5.002, 6.99], [10.033, 7.554, 11.969], [9.683, 3.874, 14.826], [1.014, 8.823, 14.371], [9.667, 4.363, 6.394], [8.791, 8.791, 8.537], [2.786, 4.399, 20.136], [9.619, 6.216, 8.057], [8.195, 3.984, 7.015], [4.18, 3.494, 12.073], [8.882, 0.385, 5.443], [7.023, 5.058, 6.659], [9.925, 4.252, 10.702], [2.601, 3.229, 6.178], [2.049, 2.104, 18.806], [0.571, 7.925, 20.354], [2.325, 1.642, 6.279], [3.363, 5.884, 13.066], [7.65, 1.052, 6.289], [0.581, 0.339, 20.144], [9.894, 7.629, 8.794], [2.72, 1.269, 12.906], [5.708, 5.776, 7.246], [1.197, 8.036, 6.518], [9.847, 1.025, 12.51], [0.794, 8.129, 8.115], [0.125, 5.529, 6.964], [5.265, 1.081, 12.002], [8.999, 10.402, 8.543], [2.305, 1.253, 7.882], [4.688, 7.466, 15.28], [0.942, 1.291, 5.536], [7.701, 0.554, 7.841], [5.988, 5.991, 8.834], [3.509, 1.893, 8.789], [0.374, 8.693, 12.783], [5.96, 7.624, 10.619], [3.352, 4.844, 11.817], [0.524, 9.231, 5.665], [4.119, 2.006, 12.712], [1.231, 1.862, 20.164], [1.824, 4.398, 11.549], [8.339, 3.732, 8.612], [0.303, 4.634, 12.002], [3.242, 3.494, 8.798], [4.696, 9.592, 7.355], [5.389, 7.23, 6.585], [7.774, 2.646, 6.236], [4.857, 0.524, 6.654], [4.173, 8.086, 7.262], [8.449, 7.659, 12.226], [3.883, 7.493, 8.756], [3.593, 0.827, 5.67], [8.386, 3.911, 10.264], [0.358, 7.814, 15.419], [8.701, 1.008, 11.357], [1.544, 5.079, 7.624], [6.196, 0.616, 5.755], [7.485, 5.076, 11.008], [10.617, 6.165, 12.472], [10.271, 7.64, 10.37], [0.556, 6.672, 5.897], [9.405, 0.371, 10.033], [4.06, 5.665, 10.616], [10.387, 0.167, 6.023], [2.803, 8.039, 6.402], [2.924, 4.26, 7.393], [6.478, 0.508, 12.908], [10.269, 0.291, 7.633], [4.8, 2.35, 21.369], [8.4, 0.664, 21.754], [5.982, 4.089, 22.725], [6.275, 9.352, 16.547], [1.707, 5.836, 23.702], [4.958, 5.845, 21.071], [8.045, 0.654, 17.98], [1.695, 6.169, 19.605], [5.582, 5.873, 18.923], [4.636, 9.444, 18.904], [3.684, 3.523, 16.348], [8.4, 7.445, 21.722], [9.392, 0.587, 23.479], [7.39, 5.676, 20.06], [2.629, 9.3, 21.984], [5.98, 0.589, 22.732], [8.178, 2.337, 23.826], [3.037, 7.587, 23.663], [6.87, 5.842, 22.106], [5.19, 3.661, 18.837], [8.594, 7.195, 17.823], [1.707, 9.333, 23.705], [3.879, 7.647, 21.84], [6.871, 2.338, 22.107], [8.902, 4.139, 19.764], [8.176, 5.831, 23.822], [4.773, 2.096, 14.218], [9.806, 9.37, 18.552], [10.099, 5.107, 15.842], [5.752, 7.793, 18.888], [9.394, 4.088, 23.466], [10.135, 5.685, 19.785], [9.182, 7.624, 19.774], [3.033, 0.585, 23.652], [-0.044, 2.329, 22.763], [2.612, 8.731, 14.154], [6.871, 9.339, 22.11], [8.367, 4.056, 21.751], [2.467, 6.04, 21.839], [8.176, 9.333, 23.832], [-0.045, 5.835, 22.766], [-0.046, 9.333, 22.775], [5.98, 7.589, 22.733], [0.667, 4.082, 24.539], [3.946, 4.145, 21.767], [3.898, 0.525, 21.78], [4.324, 5.4, 15.906], [8.096, 5.692, 16.526], [6.56, 2.321, 18.227], [5.541, 4.63, 14.5], [9.392, 7.587, 23.475], [8.268, 9.294, 17.006], [3.035, 4.089, 23.651], [2.421, 5.99, 15.543], [3.168, 0.015, 19.93], [5.071, 9.368, 21.082], [0.745, -0.096, 14.694], [7.53, 2.279, 20.056], [3.072, 3.702, 18.204], [6.171, 5.626, 16.962], [0.667, 0.587, 24.548], [8.992, 0.491, 19.756], [8.1, 4.01, 17.927], [5.88, 7.25, 13.165], [3.113, 7.823, 19.859], [1.706, 2.334, 23.7], [0.666, 7.582, 24.547], [7.767, 7.408, 15.416], [1.639, 9.243, 19.145], [1.404, 4.919, 17.922], [10.266, 2.623, 20.0], [2.166, 2.076, 21.567], [2.163, 10.244, 11.428], [7.554, -0.054, 11.824], [6.246, 8.25, 14.927], [6.303, 2.265, 16.247], [8.078, 2.446, 10.915], [8.711, 10.123, 15.297], [4.494, 0.515, 15.982], [3.57, 8.418, 11.735], [8.076, 4.207, 14.872], [10.36, 3.856, 13.356], [9.715, 0.829, 14.391], [5.859, 9.914, 13.972], [1.055, 6.317, 16.515], [3.156, 9.542, 17.579], [6.968, 6.733, 11.799], [3.867, 7.622, 13.254], [7.855, 9.324, 20.206], [5.284, 0.766, 18.259], [7.352, 1.681, 13.67], [6.393, 3.075, 14.653], [9.911, 2.362, 15.363], [3.809, 5.745, 17.979], [1.321, 7.455, 17.982]]}, "notes_on_the_results": {"known_limit": "Where our DFT code holds a lanthanide's 4f shell in the core, it uses pslibrary's PAW files with an added f projector. That projector was set by agreement with VASP, so a repeat in VASP isn't wholly independent. "}, "run_times": ["melt and quench of 2 cells with the learned potential PET-MAD, 64 runs (167 atoms): 2,218 to 6,392 s each on 4 vCPUs (AMD EPYC, Intel Xeon).", "r²SCAN relaxation in our DFT code, 128 runs (167 atoms): 130 to 1,013 s each on 16 vCPUs (AMD EPYC, Intel Xeon).", "HSE06 single point in our DFT code, 4 runs (167 atoms): 500 to 757 s each on 16 vCPUs (AMD EPYC)."]}